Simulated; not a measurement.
{"formula": "Ti3Cu4Si4", "space_group": "Immm", "property": "magnetic ordering temperature, exchange couplings and magnons", "method": {"name": "r²SCAN linear response, with a classical Monte Carlo", "program": "The DFT code and UppASD 6.0.2"}, "notes": ["The spins are turned slightly, with all the electrons free to relax, and the energy is mapped on E = −Σ J e·e over pairs of unit vectors, so a positive J favours parallel spins.", "The Curie–Weiss temperature is much rougher than an ordering temperature, and can have the wrong sign where couplings compete.", "A coupling's neighbours are the number of such pairs that an atom of its first site has, on average.", "An element's sites are numbered as they come in the structure."], "caution": "Some of these results are doubtful; see the notes after them.", "structure": {"cell": {"a": 3.765, "b": 6.336, "c": 12.487}, "sites": [["Ti", "2a", 0, 0, 0], ["Ti", "4j", 0.5, 0, 0.3813], ["Cu", "8l", 0, 0.3044, 0.3269], ["Si", "4h", 0, 0.1915, 0.5], ["Si", "4i", 0, 0, 0.2174]], "relaxed_in": "r²SCAN", "starting_structure": "a calculated one from the Alexandria database"}, "values": {"curie_temperature_K": 116, "mean_field_temperature_K": 141, "curie_weiss_temperature_K": 141, "model_keeps_the_order": true, "magnon_bandwidth_meV": 263, "spin_wave_stiffness_meV_Å2": 610, "exchange_stiffness_pJ_per_m": 2.2, "mean_spins_with_what_they_induce_μB": {"Ti1": 0.54, "Ti2": 0.39}, "chief_couplings": [{"pair": "Ti2–Ti2", "distance_Å": 2.96, "neighbours": 1, "J_meV": 4.83}, {"pair": "Ti2–Ti2", "distance_Å": 3.77, "neighbours": 2, "J_meV": -0.77}, {"pair": "Ti2–Ti2", "distance_Å": 4.79, "neighbours": 2, "J_meV": 2.27}, {"pair": "Ti2–Ti2", "distance_Å": 4.93, "neighbours": 4, "J_meV": 1.1}, {"pair": "Ti1–Ti2", "distance_Å": 3.5, "neighbours": 4, "J_meV": 4.12}, {"pair": "Ti1–Ti2", "distance_Å": 5.14, "neighbours": 8, "J_meV": 2.02}, {"pair": "Ti1–Ti1", "distance_Å": 3.77, "neighbours": 2, "J_meV": -4.29}, {"pair": "Ti1–Ti1", "distance_Å": 7.37, "neighbours": 4, "J_meV": 2.61}]}, "ground_state": {"method": "r²SCAN", "program": "dft", "energy_above_hull_meV_per_atom": 21, "magnetic_order": "ferromagnetic"}, "notes_on_the_results": {"notes": ["In this calculation it is a metal.", "All of one atom's couplings add up to: Ti1 +45.6, Ti2 +30.5 meV. The model fades them out between 12 and 24 Å, and each sum is of the faded ones, though the chief couplings are given whole. Couplings that aren't listed change these sums markedly.", "In the model this order is stable against every small turn, so no spiral, canting or other order lies lower.", "Moments this small change their size as they turn, which the model leaves out, so the temperatures may be wrong by a factor of two or more.", "The magnons are from linear spin-wave theory without anisotropy. Their stiffness is the geometric mean of three principal values that run from 460 to 740 meV Å². The higher magnons would be broadened by the electrons' spin flips. The model holds these small moments at a fixed size, so its magnons may be far off.", "The response is on a k-mesh of 640 points, with a smearing of 0.1 eV.", "A metal's distant couplings converge slowly. In our test on 142 metals of up to 16 atoms, by the force theorem, a k-mesh 1.5 times as fine, with the couplings faded out by 36 Å, changed the mean-field temperature by a median 1%. It changed those stiffnesses and magnon speeds that we would give as values by a median 3%, and one in ten by over 14%, and it reversed the order's stability against small turns in 9 of the metals.", "The remaining notes are on the crystal's structure and ground state.", "DFT often gives a metal weak moments that the real one lacks, so this one's may not be real."]}, "run_times": {"this_property": ["r²SCAN single point (11 atoms, 120 k-points, spin-polarised, light settings): 10 s on 4 vCPUs (AMD EPYC).", "r²SCAN single point with exchange couplings (11 atoms, 640 k-points, spin-polarised): 5.3 min on 8 vCPUs (Intel Xeon).", "UppASD, classical Heisenberg Monte Carlo temperature scan with the model's ground state and spin waves (3 spins and 1,754 couplings per cell, supercells of some thousands of spins): 8.1 min on 2 vCPUs (AMD EPYC).", "Together these used 59 vCPU-minutes."]}}